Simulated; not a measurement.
{"formula": "SrPbTeO6", "space_group": "P-31c", "property": "relaxed structure and formation energy", "method": {"name": "r²SCAN", "program": "dft", "known_error": "On oxides and halides in our tests, it missed measured formation enthalpies by 0.07 eV per atom and volumes by 1% on average. Its competing phases and elements may have used any of our builds. Put on one zero, their energies agreed within 0.13 meV per atom in nine of ten, but about one magnetic run in fifty ended in another state."}, "notes": ["A learned potential took the relaxation's first steps, and DFT finished it. No distortion of lower symmetry was looked for, except any that an order of spins or orbitals brings, so the crystal may be unstable against one.", "The values with spin–orbit coupling rest on a further run, with no atom moved. All the others leave it out. In our tests on four compounds of Pb, formation energies lay 0.12 eV per atom below measured enthalpies on average without the coupling, and 0.03 below with it.", "The hull is built from a list of measured and predicted phases of these elements, in the same method. Most of those were relaxed by a learned potential and then loosely by DFT, which in a few left the potential's cell as it was.", "Without spin–orbit coupling, which lowers free atoms of Tl, Pb, Bi and Po, the cohesive energy is too high.", "The formation energy is relative to fcc Sr (ferromagnetic in r²SCAN, unlike the real metal; the moments lower that metal by about 8 meV per Sr atom), fcc Pb, trigonal Te and O₂ molecules.", "The gap in r²SCAN is typically 20 to 30% too narrow, by our tests."], "structure": {"cell": {"a": 5.466, "c": 10.595}, "sites": [["Sr", "2b", 0, 0, 0], ["Pb", "2c", "1/3", "2/3", 0.25], ["Te", "2d", "2/3", "1/3", 0.25], ["O", "12i", 0.0326, 0.3882, 0.6447]], "relaxed_in": "r²SCAN", "before_relaxation": {"source": "a calculated one from the Alexandria database", "space_group": "P-31c", "cell": {"a": 5.534, "c": 10.726}, "sites": [["Sr", "2b", 0, 0, 0], ["Pb", "2c", "1/3", "2/3", 0.25], ["Te", "2d", "2/3", "1/3", 0.25], ["O", "12i", 0.0327, 0.3883, 0.6442]]}}, "values": {"formation_energy_eV_per_atom": -1.65, "energy_above_hull_meV_per_atom": 0, "cohesive_energy_eV_per_atom": 4.31, "band_gap_eV": 2.31, "gap_is_direct": false, "least_direct_gap_eV": 2.39, "density_g_per_cm3": 6.28, "volume_Å3_per_atom": 15.23, "magnetic_order": "none", "formation_energy_with_spin_orbit_eV_per_atom": -1.615, "band_gap_with_spin_orbit_eV": 2.33, "least_direct_gap_with_spin_orbit_eV": 2.4, "dimensions_of_bonding": 3, "is_polar": false, "nearest_neighbours_Å": {"Te–O": 1.94, "Pb–O": 2.18, "Sr–O": 2.55}, "neighbours": {"Sr": "6 O at 2.55 Å [SrO₆ octahedron]", "Pb": "6 O at 2.18 Å [PbO₆ octahedron, angles 74 to 96°]", "Te": "6 O at 1.94 Å [TeO₆ octahedron, angles 86 to 94°]", "O": "1 Te at 1.94 Å, 1 Pb at 2.18 Å (Te–O–Pb 100°) and 1 Sr at 2.55 Å"}, "lowest_mixture_of_other_formulas": [{"formula": "SrTeO4", "space_group": "Pbcn", "share_of_atoms": 0.667, "formation_energy_eV_per_atom": -1.962, "structure_is_from": "the Materials Project"}, {"formula": "PbO2", "space_group": "P4_2/mnm", "share_of_atoms": 0.333, "formation_energy_eV_per_atom": -0.964, "structure_is_from": "the Materials Project"}], "energy_above_that_mixture_meV_per_atom": -21}, "notes_on_the_results": {"notes": ["Through its 6 O, Sr shares corners with 6 Pb and 6 Te. Through its 6 O, Pb shares edges with 3 Te, and corners with 6 Sr. Through its 6 O, Te shares edges with 3 Pb, and corners with 6 Sr.", "Another structure of this formula, one from OQMD in space group P312, lies 4 meV per atom above the crystal, which counts as a tie, and has nearly the same volume.", "The relaxed crystal is itself among the listed phases, one from Alexandria.", "No moments survive from a start with parallel spins.", "The band gap is indirect, from a point near k = (0.34, 0.32, 0.5) to Γ. The least direct gap lies at Γ. Here k is in the reciprocal axes of the conventional cell."]}, "run_times": {"relaxation_and_ground_state": ["The learned potential PET-MAD, first guess at the structure, which DFT may not use (18 atoms): 8 s on 4 vCPUs (AMD EPYC).", "r²SCAN single point, 3 runs (18 atoms): from 16 s (32 k-points) to 25 s (196 k-points) on 4 vCPUs (Intel Xeon), summing to 58 s.", "r²SCAN relaxation (18 atoms, 48 k-points, 5 steps): 15 s on 4 vCPUs (Intel Xeon).", "r²SCAN single point with band energies, 3 runs (18 atoms, 48 k-points): from 16 s (bands at 15 k-points) to 24 s (bands at 21 k-points) on 4 vCPUs (Intel Xeon), summing to 57 s.", "r²SCAN+SOC single point with band energies (18 atoms, 32 k-points, bands at 10 k-points): 12 s on 16 vCPUs (Intel Xeon).", "Together these used 12 vCPU-minutes."]}}